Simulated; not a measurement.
{"formula": "Cr5Se6S2", "space_group": "P-3m1", "property": "orbital make-up of the electronic states", "method": {"name": "r²SCAN, with Löwdin's projections of the states", "program": "our DFT code", "known_error": "In our tests on 61 crystals, our DFT code and VASP agreed within 0.05 eV on a centre and 1 point on a share nine times in ten, but another choice of orbitals often changes a share by 10 to 60% of itself, and typically moves a centre by 0.1 eV, or by 0.3 for an early metal's d and 0.7 for a metal's p."}, "notes": ["Our DFT code projects the states on free atoms' orbitals, made orthogonal by Löwdin's method, and our own script averages over energy, so counts and shares are approximate.", "A shell's centre is the mean energy of the middle 80% of its filled states, over all its element's atoms, and its marks are the means around their 10% and 90% points. Its count includes its share of the bonds, so a formally empty shell has one too.", "Energies are from the Fermi level, and states are counted down to −17 eV. A shell may have gaps between its marks, so its centre is a mean and needn't be a level. Weight in a distant band can pull a mark far out, and the centre too.", "Densities of states are of both spins, and are converged to about 5%, except beside narrow peaks and in dips. Those at the Fermi level are averaged over about 0.1 eV, so beside a steep edge they take in its tail.", "The rest of the states lies in shells that aren't named, such as most elements' outer s, or in no orbital, as between the atoms. Most metals' empty p shells aren't projected on, so their neighbours' counts and shares take in part of that weight.", "These states are calculated without spin–orbit coupling, which would split Se 4p.", "The remaining notes are on the crystal's structure and ground state.", "A non-collinear magnetic order, of which none was calculated, may be lower.", "Without a U, r²SCAN can turn an insulating sulfide or selenide with moments into a metal, as r²SCAN did GaV₄S₈ in our tests, though most such metals had no gap in HSE06 either.", "r²SCAN can give a metal moments that are too large, or that the real one lacks, and can choose the wrong order.", "r²SCAN's large moments on Cr made several metals' volumes over 5% too large in our tests."], "caution": "The crystal's structure or ground state is in some doubt; see the notes after the results.", "structure": {"cell": {"a": 7.212, "c": 5.735}, "sites": [["Cr", "1a", 0, 0, 0], ["Cr", "1b", 0, 0, 0.5], ["Cr", "3e", 0.5, 0, 0], ["Se", "6i", 0.1667, 0.8333, 0.2515], ["S", "2d", "1/3", "2/3", 0.7999]], "relaxed_in": "r²SCAN", "starting_structure": "a calculated one, made by putting other elements into a structure from the Materials Project or the Crystallography Open Database and relaxing it with the learned potential PET-OMat"}, "values": {"filled_shells": {"Cr 3d": {"electrons_per_atom": 4.8, "centre_eV": -2.19, "lower_mark_eV": -5.0, "upper_mark_eV": -0.7}, "Se 4p": {"electrons_per_atom": 4.5, "centre_eV": -2.95, "lower_mark_eV": -4.9, "upper_mark_eV": -0.8}, "S 3p": {"electrons_per_atom": 4.6, "centre_eV": -2.55, "lower_mark_eV": -4.6, "upper_mark_eV": -0.7}}, "states_at_the_fermi_level_per_eV_per_atom": 0.28, "mean_states_per_eV_per_atom_in_ranges_from_the_fermi_level": {"−1.5 to 0 eV": 0.84, "−0.3 to 0 eV": 0.51, "0 to 0.3 eV": 0.23, "0 to 1.5 eV": 0.24}, "shares_at_the_fermi_level_percent": {"Se 4p": 46, "Cr 3d": 27, "S 3p": 23, "the rest": 3}, "states_at_the_fermi_level_per_eV_per_atom_of_its_element": {"Cr 3d": 0.2, "Se 4p": 0.28, "S 3p": 0.42}}, "ground_state": {"method": "r²SCAN", "program": "our DFT code", "energy_above_hull_meV_per_atom": 41, "magnetic_order": "ferrimagnetic"}, "notes_on_the_results": {"notes": ["Within 1.5 eV of the Fermi level the density of states, per eV and atom and averaged over about 0.1 eV, is highest (1.23) at −1.20 eV. Within 1.5 eV of the Fermi level it is lowest (0.003) at +0.60 eV.", "The remaining notes are on the crystal's structure and ground state.", "Against the structure on which the magnetic orders were first compared, the lowest one's relaxation strains the crystal by up to 3.7%."]}, "run_times": {"this_property": ["Our DFT code, r²SCAN single point with density of states (13 atoms, 6×6×6 k-mesh, 1,452-point k-mesh for the density of states, spin-polarised): 60 s on 16 vCPUs (AMD EPYC)."]}}